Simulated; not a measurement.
{"formula": "CeEuAgSi3", "space_group": "Fmmm", "property": "Mössbauer parameters", "of": {"nucleus": "151Eu"}, "method": {"name": "r²SCAN", "program": "dft", "known_error": "In our tests its isomer shifts missed 26 measured ones by 1.3 mm/s on average, of a range of 14."}, "notes": ["The parameters are for atoms at rest. Velocities are for the γ ray of 21.54 keV. The coupling is eQVzz, for the ground level's tabulated quadrupole moment Q of +903 mb (Stone, IAEA, INDC(NDS)-0833, 2021).", "The isomer shift is against EuF₃, from the density at the nucleus by a straight line that is fitted to the measured shifts of 26 sites. It spreads the shifts of Eu(II) about half as widely again as they are measured. For Eu(III) it has held only in oxides and a fluoride. Beside Cl and Br, r²SCAN left that ion partly divalent, and its shift 4 mm/s too low. We haven't compared this nucleus's calculated couplings with measured ones.", "Spin–orbit coupling is left out, which can move the gradients at and beside Ce and Eu. In our tests it moved some heavy elements' by next to nothing, and Bi's in Bi₂Se₃ by over half.", "The gradients are those of the magnetic state, whose order, uneven filling of the orbitals or slight distortion can give a site a gradient or an asymmetry that the structure's symmetry forbids.", "In a metal, Eu that is really trivalent or of intermediate valence can come out too nearly divalent, with a shift that is several mm/s too low.", "A range runs over a site's atoms, which the magnetic state makes differ.", "The remaining notes are on the crystal's structure and ground state.", "r²SCAN leaves the 4f electron of trivalent Ce at the Fermi level, which can make an insulator a metal. A partly filled 4f shell has several states in r²SCAN, and a calculation can end in one that is up to 0.1 eV per atom above the lowest. r²SCAN puts Eu's filled 4f levels too high, which narrows the gap of a compound of divalent Eu or closes it, and its volume can be 5% too small.", "r²SCAN can give a metal moments that are too large, or that the real one lacks, and can choose the wrong order."], "caution": "The crystal's structure or ground state is in some doubt; see the notes after the results.", "values": {"sites": {"Eu": {"isomer_shift_mm_per_s": -9.3, "quadrupole_coupling_mm_per_s": {"from": -0.97, "to": 1.14}, "Vzz_1e21_V_per_m2": {"from": -0.77, "to": 0.91}, "asymmetry": {"from": 0.13, "to": 0.59}}}}, "structure": {"cell": {"a": 8.348, "b": 8.686, "c": 14.52}, "sites": [["Ce", "8h", 0, 0.2425, 0], ["Eu", "8f", 0.25, 0.25, 0.25], ["Ag", "8i", 0, 0, 0.3324], ["Si", "8i", 0, 0, 0.1614], ["Si", "16n", 0.2452, 0, 0.0807]], "relaxed_in": "r²SCAN", "starting_structure": "a calculated one from the Open Quantum Materials Database"}, "ground_state": {"method": "r²SCAN", "program": "dft", "energy_above_hull_meV_per_atom": 0, "magnetic_order": "ferrimagnetic", "kind_of_order_is_decided_in_this_method": false}, "notes_on_the_results": {"notes": ["No hyperfine field is given, since in our tests at Eu and Gd its contact part was 3 to 8 times the whole measured field.", "The remaining notes are on the crystal's structure and ground state.", "The magnetic order is undecided, since the lowest states are too close to rank with confidence."]}, "run_times": {"this_property": ["r²SCAN single point with electric field gradients, 2 runs (24 atoms, spin-polarised): 2.6 min (180 k-points) and 4.9 min (384 k-points) on 16 vCPUs (AMD EPYC)."]}}